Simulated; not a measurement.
{"formula": "ScZrPd3", "space_group": "C2/m", "property": "relaxed structure and formation energy", "method": {"name": "r²SCAN", "program": "dft", "known_error": "On alloys and other crystals with few anions or none in our tests, it missed measured formation enthalpies by 0.05 eV per atom and volumes by 1.5% on average. Its competing phases and elements may have used any of our builds. Put on one zero, their energies agreed within 0.13 meV per atom in nine of ten, but about one magnetic run in fifty ended in another state."}, "notes": ["A learned potential took the relaxation's first steps, and DFT finished it. No distortion of lower symmetry was looked for, except any that an order of spins or orbitals brings, so the crystal may be unstable against one.", "The hull is built from a list of measured and predicted phases of these elements, in the same method. Most of those were relaxed by a learned potential and then loosely by DFT, which in a few left the potential's cell as it was.", "In our tests the cohesive energies of 22 transition metals missed by 0.4 eV per atom on average, and a compound carries its elements' errors in proportion.", "The states at the Fermi level are averaged over about 0.1 eV.", "A label such as Pd1 counts that element's sites, in the structure's order.", "The formation energy is relative to hcp Sc (ferromagnetic in r²SCAN, unlike the real metal; the moments lower that metal by about 40 meV per Sc atom), ω-Zr (lower in r²SCAN than its usual form) and fcc Pd (ferromagnetic in r²SCAN, unlike the real metal; the moments lower that metal by about 10 meV per Pd atom).", "Our list of phases has no other structure of this formula, so none was compared."], "values": {"formation_energy_eV_per_atom": -0.766, "energy_above_hull_meV_per_atom": 76, "cohesive_energy_eV_per_atom": 5.17, "band_gap_eV": 0.0, "states_at_fermi_level_per_eV_per_atom": 0.49, "unenhanced_sommerfeld_coefficient_mJ_per_K2_per_mol_of_atoms": 1.16, "density_g_per_cm3": 8.72, "volume_Å3_per_atom": 17.35, "magnetic_order": "none", "dimensions_of_bonding": 3, "is_polar": false, "nearest_neighbours_Å": {"Sc–Pd": 2.69, "Zr–Pd": 2.7}, "neighbours": {"Sc": "9 Pd at 2.69 to 3.20 Å and 3 Sc (1 at 3.02 and 2 at 3.21 Å)", "Zr": "9 Pd at 2.70 to 3.25 Å and 3 Zr (1 at 3.09 and 2 at 3.22 Å)", "Pd1": "1 Sc at 2.78 Å, 5 Zr (2 at 2.82, 1 at 2.92 and 2 at 2.93 Å) and 6 Pd at 2.85 to 3.07 Å [cuboctahedron]", "Pd2": "3 Sc (2 at 2.69 and 1 at 3.20 Å), 3 Zr (2 at 2.70 and 1 at 3.25 Å) and 6 Pd (4 at 2.92, 1 at 3.06 and 1 at 3.07 Å) [cuboctahedron]", "Pd3": "1 Zr at 2.76 Å, 6 Pd at 2.84 to 3.06 Å and 5 Sc (2 at 2.84, 2 at 2.87 and 1 at 2.90 Å) [cuboctahedron]"}, "shortest_distances_of_other_pairs_Å": {"Sc–Zr": 3.68}, "lowest_mixture_of_other_formulas": [{"formula": "ScPd", "space_group": "Pm-3m", "share_of_atoms": 0.4, "formation_energy_eV_per_atom": -0.908, "structure_is_from": "the Materials Project"}, {"formula": "Zr7Pd10", "space_group": "Cmce", "share_of_atoms": 0.309, "formation_energy_eV_per_atom": -0.75, "structure_is_by_analogy": true}, {"formula": "ZrPd3", "space_group": "P6_3/mmc", "share_of_atoms": 0.291, "formation_energy_eV_per_atom": -0.847, "structure_is_from": "the Materials Project"}], "energy_above_that_mixture_meV_per_atom": 76}, "structure": {"cell": {"a": 9.612, "b": 3.933, "c": 9.188, "beta": 92.9}, "sites": [["Sc", "4i", 0.1431, 0, 0.0753], ["Zr", "4i", 0.3546, 0, 0.4205], ["Pd", "4i", 0.054, 0, 0.3585], ["Pd", "4i", 0.2529, 0, 0.7525], ["Pd", "4i", 0.4412, 0, 0.1389]], "relaxed_in": "r²SCAN", "before_relaxation": {"source": "a calculated one from the Alexandria database", "space_group": "C2/m", "cell": {"a": 9.613, "b": 3.991, "c": 9.24, "beta": 92.77}, "sites": [["Sc", "4i", 0.1434, 0, 0.0748], ["Zr", "4i", 0.3539, 0, 0.4217], ["Pd", "4i", 0.0536, 0, 0.3577], ["Pd", "4i", 0.2531, 0, 0.7529], ["Pd", "4i", 0.4411, 0, 0.1386]]}}, "notes_on_the_results": {"notes": ["No lower state came from starting with parallel or opposed spins."]}, "run_times": {"relaxation_and_ground_state": ["The learned potential PET-MAD, first guess at the structure, which DFT may not use (10 atoms): 17 s on 4 vCPUs (AMD EPYC).", "r²SCAN single point, 2 runs (10 atoms): 24 s (192 k-points, light settings) and 36 s (72 k-points, spin-polarised) on 4 vCPUs (Intel Xeon).", "r²SCAN single point, 9 runs: from 12 s (10 atoms, 192 k-points, spin-polarised, light settings) to 50 s (20 atoms, 96 k-points, spin-polarised, light settings) on 16 vCPUs (Intel Xeon), summing to 3.5 min.", "r²SCAN relaxation, 2 runs (10 atoms): 22 s (243 k-points, 6 steps) and 48 s (588 k-points, 5 steps) on 16 vCPUs (Intel Xeon).", "r²SCAN single point with band energies (10 atoms, 240 k-points, bands at 368 k-points): 38 s on 16 vCPUs (Intel Xeon).", "Together these used 90 vCPU-minutes."]}}